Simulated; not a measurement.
{"material": "A free film of rutile (P4₂/mnm) TiO2 with (101) faces, 6 layers of cations thick, at its crystal's own lattice, bare", "series": ["A free film of TiO2, about 1.5 nm thick, at its crystal's own lattice, bare. What changes is the phase and its face.", "A free film of a compound in the phase rutile (P4₂/mnm) with (101) faces, 6 layers of cations thick, at its crystal's own lattice, bare. What changes is the compound.", "A free film of rutile (P4₂/mnm) TiO2 with (101) faces, at its crystal's own lattice, bare. What changes is the thickness.", "A free film of rutile (P4₂/mnm) TiO2 with (101) faces, 6 layers of cations thick, bare. What changes is the strain."], "method": "Plane-wave PAW DFT in VASP 6.6.1, with static nuclei and a 600 eV cutoff, on a neutral periodic film of Ti12O24 with 14 Å of vacuum and a dipole correction. It was cut from the crystal's r²SCAN+rVV10 structure (indexed on a cell of 4.584, 4.584 and 2.951 Å at 90.0°, 90.0° and 90.0°), with a face of 4.584 × 5.451 Å at 90.0°. Energies are on a 2×2 k-mesh that is shifted off Γ. Levels are on a 4×2 one with Γ, which can miss a band's edge, and so are HSE06's energies, as differences from r²SCAN+rVV10's. One-shot HSE06 is HSE06's energy and levels on r²SCAN+rVV10's orbitals, without self-consistency. There is no vibrational energy, substrate or electrode. The learned potential PET-MAD, with an electrostatic term of ours, relaxed 149 arrangements of a face on 1 cut between the layers of cations, with the inside held, and then 22 whole films. It also relaxed 4 starts made from the forms that like films take at another thickness or strain, in a smaller cell or in a like compound. With steps from PET-MAD, r²SCAN+rVV10 relaxed 3 structures, and this is the lowest that keeps the phase. The others ended +0.01 and +0.01 eV from it. No larger cell was searched, and no other phase unless this film or a like one fell into it. Every atom was free, with no symmetry. The other functionals' values are single points on that structure and on its crystal's. By our own marks, a film keeps its phase if at most a twentieth of its middle layers' bonds break, as few are new, and as vectors they lie within 0.35 Å of the crystal's on average. A bond that moves by over 1.2 Å counts as broken.", "known_errors": ["r²SCAN+rVV10's bare surface energies, as means over Wulff shapes, against 17 measured on oxides, nearly all by calorimetry on powders: 28% off on average (our mark is 25%), and 7 are too large in size; the changes between them are 79% off (mark 50%), and 37 of 49 go the right way. This missed our marks. The measurements disagree too: monoclinic ZrO2 has 3.45 J/m² by its heat of solution (Radha et al., 2009), and 1.93 by that of adsorbing water (Drazin and Castro, 2015).", "r²SCAN+rVV10's shifts of the outer atoms, against 18 from diffraction on TiO2, Al2O3, MgO and ZnO: 64% off on average (our mark is 40%), and 12 are too large in size; 16 of 18 have the right sign. This missed our marks.", "The crystals' ionisation energies in HSE06, one-shot or self-consistent, against 9 from photoemission on oxides and GaN: 7% off on average (our mark is 10%), and 3 are too large in size; the changes between them are 71% off (mark 50%), and 24 of 27 go the right way. This missed our marks.", "A search with twice the effort, from another seed, found a lower form, by over 0.02 J/m², in 0 of 40 bare films that keep their phase. The largest gain was 0.00 J/m², or 0% of their mean surface energy.", "The records give the forms so found, but a film with no such start may have missed as much.", "In PBEsol, Quantum ESPRESSO's energies for each area differ from VASP's by 1.1% on average, in 82 of our bare films.", "On average over the 83 of our bare TiO2 films that had both, one-shot HSE06 differs from self-consistent HSE06 by 1.2% in the energy for each area, -0.04 eV (-0.4%) in the ionisation energy and +0.40 eV (+10.1%) in the gap.", "All these functionals put the anatase, brookite and α-PbO₂-type crystals under rutile, but calorimetry has the first two 27 and 7 meV per cation over it (Ranade et al., 2002), so comparisons of TiO2's phases are biased against rutile."], "thickness_at_the_crystal's_density_nm": 1.49, "r²SCAN+rVV10_phase": "Of the 36 bonds that its middle has as cut, it has broken 0, and it has made 0 new. As vectors they lie 0.12 Å from the crystal's. The coordination there is 5.9. So it keeps its phase.", "energies": {"about": "The film's energy over that of its crystal, for the area of its two faces, so it's their mean.", "surface_energy_J_per_m2": {"r²SCAN+rVV10": 1.463, "r²SCAN": 1.239, "PBEsol": 1.128, "LDA": 1.364, "one-shot HSE06": 1.104, "HSE06": 1.116, "spread_as_percent_of_the_main_value": 25}, "the_compound's_usual_phase": "rutile (P4₂/mnm)", "the_film's_energy_over_that_phase's_crystal_meV_per_cation": {"r²SCAN+rVV10": 380.2, "r²SCAN": 322.0, "PBEsol": 293.3, "LDA": 354.5, "one-shot HSE06": 287.0, "HSE06": 290.2}}, "r²SCAN+rVV10_stress": {"about": "The film's stress beyond its crystal's, as the mean of its two faces. It's positive where a face would shrink, and x is along the cell's first axis.", "surface_stress_N_per_m": {"xx": 0.29, "yy": 0.2, "xy": -0.04}}, "levels_eV": {"the_top's_vacuum_over_the_bottom's": {"r²SCAN+rVV10": -0.01, "r²SCAN": -0.01, "PBEsol": -0.01, "LDA": -0.01, "HSE06": -0.01}, "about_the_edges": "Against the vacuum beside each face. The film's own edges are its last filled and first empty levels, wherever in the film they lie. The crystal's edges are those of the bulk, placed by the mean potential at the middle layers' cations, so they leave out surface states and confinement.", "the_film's_own_edges": {"r²SCAN+rVV10": {"top": {"ionisation_energy": 6.97, "electron_affinity": 4.57}, "bottom": {"ionisation_energy": 6.98, "electron_affinity": 4.58}, "gap": 2.4}, "one-shot HSE06": {"top": {"ionisation_energy": 7.67, "electron_affinity": 3.67}, "bottom": {"ionisation_energy": 7.68, "electron_affinity": 3.67}, "gap": 4.0}, "HSE06": {"top": {"ionisation_energy": 7.69, "electron_affinity": 4.1}, "bottom": {"ionisation_energy": 7.7, "electron_affinity": 4.11}, "gap": 3.59}}, "the_crystal's_edges": {"r²SCAN+rVV10": {"top": {"ionisation_energy": 6.89, "electron_affinity": 4.69}, "bottom": {"ionisation_energy": 6.9, "electron_affinity": 4.7}, "gap": 2.2}, "one-shot HSE06": {"top": {"ionisation_energy": 7.58, "electron_affinity": 3.77}, "bottom": {"ionisation_energy": 7.59, "electron_affinity": 3.78}, "gap": 3.81}, "HSE06": {"top": {"ionisation_energy": 7.6, "electron_affinity": 4.22}, "bottom": {"ionisation_energy": 7.6, "electron_affinity": 4.23}, "gap": 3.38}}}, "r²SCAN+rVV10_structure": {"about": "Coordinations are Hoppe's effective ones, with their weighted bond lengths. An anion's charge is Bader's, with its hydrogens'. A face's anions are those down to 1.2 Å under its outer layer of cations.", "space_group_within_0.05_A": "P2_1/c", "its_cut_leaves_two_like_faces": true, "the_crystal": {"coordination": 6.0, "bond_A": 1.954, "bader_charge_e": 2.37, "anions": ["4 O on 3 cations at 1.95 Å, -1.18 e"]}, "layers_of_cations_from_the_top": {"coordination": [4.3, 5.8, 5.9, 5.9, 5.8, 4.3], "bond_A": [1.877, 1.942, 1.95, 1.95, 1.942, 1.877], "bader_charge_e": [2.29, 2.35, 2.36, 2.36, 2.35, 2.29]}, "spacings_between_them_A": [2.348, 2.562, 2.421, 2.562, 2.349], "their_changes_from_the_crystal's_percent": [-5.3, 3.3, -2.4, 3.3, -5.3], "each_face's_anions_and_any_foreign_ones_inside": {"top": ["2 O on 2 cations at 1.84 Å, -1.10 e", "2 O on 3 cations at 2.01 Å, -1.21 e"], "bottom": ["2 O on 2 cations at 1.84 Å, -1.10 e", "2 O on 3 cations at 2.01 Å, -1.21 e"]}, "cell_A": [[4.584, 0.0, 0.0], [0.0, 5.451, 0.0], [0.0, 0.0, 27.8]], "fractional_positions": {"O": "0.2884 0.7178 0.7490; 0.2130 0.2178 0.7489; 0.6983 0.1488 0.6969; 0.8033 0.6488 0.6969; 0.2007 0.9281 0.6598; 0.3016 0.4283 0.6598; 0.8061 0.3555 0.6067; 0.6962 0.8557 0.6066; 0.3078 0.1361 0.5722; 0.1938 0.6362 0.5720; 0.6965 0.5651 0.5177; 0.8051 0.0652 0.5177; 0.1970 0.3401 0.4823; 0.3055 0.8403 0.4823; 0.8082 0.7691 0.4279; 0.6943 0.2692 0.4278; 0.3058 0.5497 0.3934; 0.1961 0.0498 0.3933; 0.7006 0.9772 0.3402; 0.8014 0.4774 0.3402; 0.1990 0.7567 0.3031; 0.3038 0.2567 0.3031; 0.7890 0.1877 0.2511; 0.7139 0.6878 0.2510", "Ti": "0.0516 0.9532 0.7202; 0.4502 0.4535 0.7201; 0.5304 0.1346 0.6357; 0.9715 0.6349 0.6357; 0.0212 0.3547 0.5436; 0.4807 0.8551 0.5435; 0.5212 0.5504 0.4565; 0.9807 0.0507 0.4564; 0.0305 0.7706 0.3643; 0.4717 0.2709 0.3643; 0.5519 0.9519 0.2799; 0.9506 0.4523 0.2798"}}, "run_times": ["a crystal's r²SCAN+rVV10 relaxation in VASP, with steps from PET-MAD (6 atoms): 218 s on 8 vCPUs (AMD EPYC).", "a search of the faces with the learned potential PET-MAD, 2 runs (36 atoms): 163 to 365 s each on 16 vCPUs (AMD EPYC, Intel Xeon).", "a film's r²SCAN+rVV10 relaxation in VASP, with steps from PET-MAD, 3 runs (36 atoms): 621 to 879 s each on 16 vCPUs (AMD EPYC).", "relaxations with the learned potential PET-MAD (36 atoms): 23 s on 8 vCPUs (Intel Xeon).", "a film's single points in VASP, in r²SCAN+rVV10, r²SCAN, PBEsol and the LDA, with Bader's charges by critic2 (36 atoms): 928 s on 16 vCPUs (AMD EPYC).", "a film's one-shot HSE06 single point in VASP, after one in r²SCAN+rVV10 (36 atoms): 725 s on 16 vCPUs (AMD EPYC).", "a film's HSE06 single point in VASP, after one in r²SCAN+rVV10 (36 atoms): 5,758 s on 32 vCPUs (Intel Xeon).", "a crystal's single points in VASP, in r²SCAN+rVV10, r²SCAN, PBEsol and the LDA, with Bader's charges by critic2, 2 runs (6 atoms): 161 to 170 s each on 8 vCPUs (AMD EPYC).", "a crystal's one-shot HSE06 single point in VASP, after one in r²SCAN+rVV10, 2 runs (6 atoms): 209 to 351 s each on 8 vCPUs (AMD EPYC).", "a crystal's HSE06 single point in VASP, after one in r²SCAN+rVV10 (6 atoms): 2,402 s on 16 vCPUs (AMD EPYC).", "a crystal's HSE06 single point in VASP, after one in r²SCAN+rVV10 (6 atoms): 2,179 s on 32 vCPUs (AMD EPYC)."]}